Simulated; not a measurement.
{"formula": "SrGdF5", "space_group": "C2/c", "property": "phonon spectrum", "method": {"name": "harmonic phonons by finite displacements in r²SCAN", "program": "Our DFT code for the forces and phonopy 4.13 for the interpolation, with our own scripts for the force constants and sums", "known_error": "In our tests of r²SCAN, 11 of 136 crystals with a measured structure had an imaginary mode, and in 7 crystals whose lowest mode was at 20i to 73i cm⁻¹, VASP's lay within 9 cm⁻¹ of it."}, "notes": ["The force constants are from frozen waves at 6 distinct wavevectors, on a superlattice that is at least 8 Å across.", "The LO–TO splitting is from Born charges and ε∞ found by perturbation theory in our DFT code with PBEsol, on the crystal as relaxed in PBEsol, so the longitudinal modes and the highest frequency are less sure than the rest.", "The optical frequencies at Γ are without the shift of the longitudinal modes.", "The zone's boundary is listed only where a wave doubles the cell.", "The dispersion's lines are in the reciprocal axes of the conventional cell, and run from Γ up to the wave that doubles the primitive cell. A point with * is interpolated, which is least sure for the lowest branches, and can make a real mode imaginary. At ζ = 0 the longitudinal modes have their shift for that direction. On a superlattice under 10 Å across, a low mode with * can be off by half or more, as one was in our test of HfVGe.", "A negative frequency is an imaginary one.", "Wavevectors q are in the reciprocal axes of the conventional cell. After ≡ comes the shortest equivalent one.", "The remaining notes are on the crystal's structure and ground state.", "The gap of a halide in r²SCAN is typically 25 to 35% too narrow, by our tests.", "r²SCAN can choose the wrong magnetic order, or give one to a crystal that really has none."], "caution": "Some of these results are doubtful; see the notes after them.", "values": {"has_imaginary_modes": true, "most_imaginary_frequency_cm-1": -29, "most_imaginary_at": "q = (1, 0, 0) ≡ (0, 1, 0)", "highest_frequency_cm-1": 482, "optical_frequencies_at_gamma_cm-1": [18, 55, 94, 115, 118, 122, 122, 125, 145, 152, 157, 163, 186, 194, 201, 203, 211, 219, 237, 239, 253, 254, 256, 275, 279, 289, 300, 300, 319, 322, 334, 351, 354, 359, 371, 377, 380, 405, 454], "highest_longitudinal_frequency_at_gamma_cm-1": 479, "frequencies_at_zone_boundary_cm-1": {"q = (1, 0, 0) ≡ (0, 1, 0)": [-29, 29, 46, 55, 83, 87, 104, 110, 115, 122, 130, 144, 148, 149, 183, 186, 198, 200, 203, 214, 215, 246, 246, 255, 261, 265, 272, 277, 305, 308, 313, 317, 330, 342, 349, 350, 376, 381, 386, 401, 418, 482], "q = (1/2, 1/2, 0)": [47, 54, 81, 86, 87, 106, 115, 124, 127, 131, 149, 152, 156, 167, 169, 182, 182, 194, 200, 212, 216, 230, 238, 238, 250, 272, 279, 296, 299, 299, 305, 319, 322, 345, 350, 353, 355, 375, 380, 388, 460, 475], "q = (1, 0, 1/2) ≡ (0, 1, 1/2)": [62, 62, 75, 75, 86, 86, 103, 103, 130, 130, 143, 143, 147, 147, 176, 176, 204, 204, 212, 212, 238, 238, 244, 244, 267, 267, 275, 275, 299, 299, 315, 315, 336, 336, 351, 351, 374, 374, 396, 396, 439, 439], "q = (1/2, 1/2, 1/2)": [66, 73, 83, 88, 92, 92, 106, 119, 124, 137, 142, 148, 159, 164, 165, 175, 178, 192, 211, 214, 234, 244, 252, 257, 262, 271, 274, 281, 290, 294, 308, 313, 334, 336, 350, 354, 357, 362, 377, 382, 467, 467], "q = (0, 0, 1/2)": [67, 67, 75, 75, 83, 83, 100, 100, 113, 113, 143, 143, 161, 161, 175, 175, 200, 200, 212, 212, 235, 235, 247, 247, 277, 277, 280, 280, 290, 290, 318, 318, 329, 329, 363, 363, 374, 374, 388, 388, 438, 438]}, "dispersion_cm-1": {"(ζ, 0, 0)": {"ζ = 0": [0, 0, 0, 21, 55, 94, 115, 120, 122, 122, 130, 145, 152, 160, 163, 194, 201, 203, 206, 211, 219, 239, 241, 254, 256, 272, 275, 289, 300, 300, 311, 319, 322, 351, 354, 354, 359, 371, 380, 405, 454, 459], "ζ = 1/2*": [48, 54, 79, 86, 94, 100, 115, 116, 129, 138, 149, 154, 154, 162, 174, 177, 183, 194, 206, 209, 217, 229, 238, 238, 250, 270, 287, 291, 296, 298, 307, 317, 327, 344, 350, 354, 356, 372, 384, 387, 460, 475], "ζ = 1": [-29, 29, 46, 55, 83, 87, 104, 110, 115, 122, 130, 144, 148, 149, 183, 186, 198, 200, 203, 214, 215, 246, 246, 255, 261, 265, 272, 277, 305, 308, 313, 317, 330, 342, 349, 350, 376, 381, 386, 401, 418, 482]}, "(0, ζ, 0)": {"ζ = 0": [0, 0, 0, 18, 55, 94, 115, 118, 122, 122, 125, 152, 155, 157, 163, 186, 194, 201, 208, 219, 222, 237, 253, 254, 256, 261, 275, 279, 300, 300, 317, 322, 334, 349, 351, 354, 371, 377, 380, 405, 414, 479], "ζ = 1/2*": [-20, 21, 27, 52, 60, 88, 107, 116, 124, 127, 130, 139, 149, 159, 170, 186, 197, 199, 210, 213, 220, 241, 249, 254, 260, 261, 276, 276, 303, 304, 314, 319, 338, 339, 351, 352, 377, 379, 381, 402, 416, 480], "ζ = 1": [-29, 29, 46, 55, 83, 87, 104, 110, 115, 122, 130, 144, 148, 149, 183, 186, 198, 200, 203, 214, 215, 246, 246, 255, 261, 265, 272, 277, 305, 308, 313, 317, 330, 342, 349, 350, 376, 381, 386, 401, 418, 482]}, "(0, 0, ζ)": {"ζ = 0": [0, 0, 0, 55, 64, 94, 115, 122, 122, 122, 127, 145, 152, 157, 163, 194, 201, 203, 211, 214, 219, 239, 241, 254, 256, 273, 275, 289, 300, 300, 310, 319, 322, 351, 354, 359, 371, 374, 380, 405, 428, 454], "ζ = 1/4*": [35, 41, 56, 70, 78, 95, 105, 107, 116, 117, 133, 147, 153, 159, 169, 195, 198, 206, 209, 215, 220, 239, 243, 251, 263, 275, 278, 286, 295, 300, 307, 314, 332, 343, 357, 366, 369, 375, 381, 398, 432, 448], "ζ = 1/2": [67, 67, 75, 75, 83, 83, 100, 100, 113, 113, 143, 143, 161, 161, 175, 175, 200, 200, 212, 212, 235, 235, 247, 247, 277, 277, 280, 280, 290, 290, 318, 318, 329, 329, 363, 363, 374, 374, 388, 388, 438, 438]}}, "density_of_states": {"bin_width_cm-1": 25, "percent_of_modes": [0, 2, 4, 6, 8, 8, 7, 6, 7, 7, 7, 7, 6, 6, 8, 5, 1, 1, 4, 0], "percent_imaginary": "<0.1"}, "mean_frequency_cm-1": null, "zero_point_energy_meV_per_atom": null, "vibrational_entropy_J_per_K_mol_atoms": null, "isochoric_heat_capacity_J_per_K_mol_atoms": null}, "structure": {"cell": {"a": 4.321, "b": 15.826, "c": 5.734, "beta": 93.15}, "sites": [["Sr", "4e", 0, 0.1779, 0.25], ["Gd", "4e", 0, 0.4233, 0.25], ["F", "4e", 0, 0.8732, 0.25], ["F", "8f", 0.0073, 0.3091, -0.002], ["F", "8f", 0.2381, 0.4602, 0.6053]], "relaxed_in": "r²SCAN", "starting_structure": "a calculated one, made by putting other elements into a structure from the Materials Project or the Crystallography Open Database and relaxing it with the learned potential PET-OMat"}, "ground_state": {"method": "r²SCAN", "program": "our DFT code", "energy_above_hull_meV_per_atom": 11, "magnetic_order": "antiferromagnetic", "kind_of_order_is_decided_in_this_method": false}, "notes_on_the_results": {"notes": ["There are imaginary modes at 1 of the 6 wavevectors that were calculated. The lowest calculated mode is 29i cm⁻¹ at the zone-boundary point q = (1, 0, 0) ≡ (0, 1, 0). It has 49% of its kinetic energy on Sr, 35% on F and 16% on Gd. F moves furthest. So the crystal would distort at 0 K, unless zero-point motion prevents it. Heat can make such a structure stable, which harmonic phonons can't show.", "The sums over the modes don't count as values, since they need every mode to be real. With every imaginary mode taken as a real one of the same size, the sums over the zone give a mean frequency of 232 cm⁻¹, a zero-point energy of 43.1 meV per atom, and at 298 K an entropy of 27.3 and a heat capacity of 22.1 J/(K·mol of atoms). The lowest gap in the spectrum runs from 405 to 414 cm⁻¹.", "The forces are those of its calculated antiferromagnetic order at 0 K.", "The remaining notes are on the crystal's structure and ground state.", "The magnetic order is undecided, since the lowest states are too close to rank with confidence.", "The gap depends on the order: in r²SCAN and on the same k-points, another state, with a net moment of 7.0 μB per formula unit, has a gap that is 0.09 eV narrower."]}, "run_times": {"this_property": ["Our DFT code, r²SCAN single point, 25 runs (14 atoms, 48 k-points, spin-polarised): 36 s to 4.0 min each on 4 vCPUs (Intel Xeon), summing to 36 min.", "Our DFT code, r²SCAN single point, 76 runs (28 atoms, 24 k-points, spin-polarised): 17 to 64 s each on 16 vCPUs, summing to 40 min.", "Our DFT code, PBEsol single point (14 atoms, 48 k-points, spin-polarised): 24 s on 4 vCPUs (Intel Xeon).", "Our DFT code, PBEsol single point (14 atoms, 216 k-points, spin-polarised): 22 s on 16 vCPUs (Intel Xeon).", "Our DFT code, PBEsol relaxation (14 atoms, 48 k-points, spin-polarised, 6 steps): 8 s on 16 vCPUs (AMD EPYC).", "Our DFT code, PBEsol single point with band energies, 2 runs (14 atoms, 216 k-points, spin-polarised): 29 s (bands at 15 k-points) and 34 s (bands at 95 k-points) on 16 vCPUs (Intel Xeon).", "Our DFT code, PBEsol DFPT permittivity and Born charges with their ground state (14 atoms, 48 k-points, further k-points of its own for the field's response, spin-polarised): 47 s on 16 vCPUs (Intel Xeon).", "phonopy, phonon spectrum and thermal properties from given force constants (14 atoms): 5 s on 4 vCPUs (AMD EPYC).", "phonopy, phonon density of states from given force constants (14 atoms): 3 s on 4 vCPUs (AMD EPYC).", "phonopy, phonon dispersion from given force constants (14 atoms): 2 s on 4 vCPUs (AMD EPYC).", "Together these used 14 vCPU-hours."]}}